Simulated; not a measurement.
{"formula": "Ir3Ge7", "space_group": "Im-3m", "property": "dilute substitutional solute", "of": {"solute": "Ga"}, "method": {"name": "r²SCAN supercell, relaxed in a fixed cell and corrected for its strain", "program": "dft", "known_error": "In pure non-magnetic metals, plain r²SCAN missed 22 measured heats of solution by 0.13 eV on average and up to 0.5, 32 changes of volume by 0.6 Å³ and up to 3.8, with transition metals' the worst, and 18 bindings with a vacancy by 0.07 eV and up to 0.2, and all three heats at saturation were 0.3 to 0.7 eV too high; no compound was checked."}, "notes": ["One atom of Ga took the place of one of Ge or Ir in a supercell of 80 atoms that repeats every 12.3 Å, and the atoms were relaxed in the fixed cell. Each of three unlike sites was calculated.", "An element's sites are numbered in the order in which the structure lists them.", "The values leave out spin–orbit coupling."], "structure": {"cell": {"a": 8.704}, "sites": [["Ir", "12e", 0.3398, 0, 0], ["Ge", "12d", 0.25, 0, 0.5], ["Ge", "16f", 0.1673, 0.1673, 0.1673]], "relaxed_in": "r²SCAN", "starting_structure": "a calculated one from the Materials Project"}, "values": {"replaces": "Ge", "site": ["Ge", "12d", 0.25, 0, 0.5], "heat_of_solution_from_its_element_eV": -0.69, "chemical_potential_of_the_replaced_atom_for_that_heat_from_its_element_eV": 0.0, "heat_of_solution_at_saturation_eV": -0.08, "change_of_volume_Å3_per_solute_atom": -0.4}, "ground_state": {"method": "r²SCAN", "program": "dft", "energy_above_hull_meV_per_atom": 10, "magnetic_order": "none"}, "notes_on_the_results": {"notes": ["Its heat of solution on Ge1 is −0.69 eV, counted from α-Ga (space group Cmce), so dissolving it gives off heat. That is for the growth of the host that favours the solute most, with a chemical potential, counted from the element at 0 K, of 0.00 eV for Ge, in equilibrium with elemental Ge. The heat would be −0.40 eV on Ge2 and 3.11 eV on Ir, in the growth that favours each. At saturation the heat on Ge1 is −0.08 eV, with chemical potentials, counted from the elements at 0 K, of −0.61 eV for Ga and 0.00 eV for Ge, in equilibrium with elemental Ge, solid Ir₄Ge₅ from the Materials Project and solid Ir₃Ga₂Ge₅ from our own calculations. That heat depends on how stable solid Ir₃Ga₂Ge₅ really is, for which only a predicted structure was used. With little or no cost even then, it may dissolve far beyond the dilute limit, or form a compound that isn't listed.", "With the Ga on Ge1, relaxing moves the nearest atoms: 4 Ir by 0.04 Å outwards; 4 Ge by 0.02 Å inwards. The Ga stays on the site, and as nearest neighbours has 4 Ir at 2.63 Å and 4 Ge at 3.06 Å. By the cell's stress and the host's bulk modulus, each atom of Ga would shrink the crystal by 0.4 Å³, or 2% of a mean atom's volume. This state has no moments, and no run started with one on the solute.", "On Ge2 the Ga would change the volume by −0.1 Å³, and has 4 Ge at 2.48 to 2.86 Å and 3 Ir at 2.58 Å. On Ir it would change the volume by +13.5 Å³, and has 8 Ge at 2.64 to 2.68 Å and 1 Ir at 2.75 Å.", "No site between the atoms was calculated. Each cell was relaxed again after the Ga had been pushed 0.3 Å off its place, so that no symmetry could hold it. That gained no more than 0.02 eV. A lower form may still have been missed. Zero-point motion and the entropy of vibrations are left out.", "The remaining notes are on the crystal's structure and ground state.", "Spin–orbit coupling takes the ground state's density of states at the Fermi level from 0.07 to 0.13 per eV per atom."]}, "run_times": {"this_property": ["Choice of a supercell: 2 s on 16 vCPUs (AMD EPYC).", "r²SCAN single point (20 atoms, 500 k-points): 18 s on 4 vCPUs (AMD EPYC 9R45).", "r²SCAN single point, 8 runs: from 11 s (20 atoms, 500 k-points) to 3.0 min (80 atoms, 5×5×5 k-mesh) on 16 vCPUs (AMD EPYC), summing to 12 min.", "r²SCAN relaxation in a fixed cell, 9 runs (80 atoms, 16 k-points): from 33 s (4 steps) to 2.7 min (7 steps) on 16 vCPUs, summing to 12 min.", "Together these used 6.3 vCPU-hours.", "Its runs, timed or not, include those on the perfect crystal, but not any shared ones behind its elements' energies and its competing phases."]}}